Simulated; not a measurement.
{"title": "Selective deposition: the packing of a layer of IiPr [1,3-diisopropylimidazol-2-ylidene] on bare TiN(100)", "series": [{"series": "Selective deposition: a layer of IiPr [1,3-diisopropylimidazol-2-ylidene] on each surface", "what_changes": "the surface"}, {"series": "Selective deposition: a layer of each inhibitor on bare TiN(100)", "what_changes": "the inhibitor"}], "layer": "a layer of C₉H₁₅N₂ from IiPr, held by C–Ti bonds", "equation": "IiPr → C₉H₁₅N₂* + ½ H₂", "notation": "A star marks what is bound to the surface.", "method": {"slab": "The slab was cut from the bulk crystal, with 4 atomic layers. The lowest 2 are held at the bulk's places. Its pattern was then repeated in a wider cell. For this record DFT relaxed all but the 80 held atoms of the slab's 160 (Ti₈₀N₈₀), in a periodic cell of 13.36 by 13.36 Å at 90° (1.78 nm²) that is 25 Å high.", "dft": "Plane-wave PAW DFT, with a cutoff of 510 eV (around which the plane waves fade out), a 2×2 mesh of k-points shifted from Γ by 0.5 and 0.5 of a step, Gaussian smearing of 0.2 eV and a dipole correction. Each gas is one molecule in a box, at the same cutoff. Structures were converged on r²SCAN+rVV10's own forces, nearly always to 0.04 eV/Å, and to 0.1 unless a doubt says otherwise, by our optimiser, in which a learned potential only chooses the next point. Each energy is then a single point with a search for lower electronic states, magnetic ones included. The values in optB88-vdW, rev-vdW-DF2 and RPBE are such single points on r²SCAN+rVV10's structures, and not those methods' own minima or saddles. RPBE has no dispersion term, so can put a state that dispersion binds, as it does a large adsorbed molecule, far too high.", "form": "Its form is the product of a first reaction on the clean face: scission of one of its C–H bonds on the face's metal atoms. Our rule on r²SCAN+rVV10's rates picked it as the likeliest to last, of the forms that were calculated. The hydrogen that it leaves on the face is taken to go as H₂, with no barrier calculated. The fragment may well go on to lose more, which this layer leaves out.", "search": "Molecules were added one at a time, from 405 starts in all, which the potential PET-MAD (PET-MAD-S 1.6, learned from r²SCAN without spin), with D3(BJ) added, relaxed and ranked. The molecules could change their sites, and evenly spaced starts were tried too. The best were also annealed from 450 K with a second learned potential. At each listed coverage DFT took a few steps from the best few of each search, and relaxed the lowest. A lower packing may exist."}, "known_errors": ["This method's transition states missed our check against measurements: r²SCAN+rVV10 put 18 of 19, mostly of small molecules on silicon and metals, lower against the gas than experiments do, and was off by 0.38 eV on average (76% of their mean size, or 3.7 decades in a rate at 250 °C), and rev-vdW-DF2 by 0.30 eV (59%). A second check judged r²SCAN+rVV10's mean errors by pass marks that we fixed beforehand. Its measurements are mostly of small molecules, and its desorptions mostly of weakly bound ones, near 200 K. The 55 free-energy barriers to desorption from metals were 22% off, mostly too high, which passes, but is no better than guessing one value for all (rev-vdW-DF2 was 30% off, mostly too low, and misses). Without Au and Ag r²SCAN+rVV10's error is 32%, which would miss. The 31 on bare oxides and graphite were 18% off, which passes (rev-vdW-DF2 was 29% off, and misses). The 20 prefactors of desorption were 1.5 decades off, mostly too high, which only just passes, but is no better than guessing one value for all. The 16 free-energy barriers to a first reaction on metals were 26% off, mostly too low, which misses (rev-vdW-DF2 was 26% off, mostly too low, and misses). The 14 free-energy barriers to a layer's decomposition on metals were 51% off, mostly too high, which misses, and is no better than guessing one value for all (rev-vdW-DF2 was 50% off, and misses). The worst was four times too high, in a perfect layer that left its fragments no free site, and 3 more layers gave no value. The 10 chances that a precursor reacts at a collision were 4.2 decades off, too high in 8, which misses, and is no better than guessing one value for all (rev-vdW-DF2 was 4.0 decades off, too high in 8, and misses). About half of those references are our estimates from the dose that saturates a face, whereas the calculation is for its best site. The 12 chances that H₂ or CH₄ reacts at a collision with a metal were 1.6 decades off, too high in 12, which passes (rev-vdW-DF2 was 1.0 decades off, too high in 10, and passes). The 43 full layers' densities were 27% off, which misses. On metals the outcome was right for 42 of 43 molecules that react on heating, and 18 of 27 that leave whole, which misses. Another 5 of its slowest cases hadn't ended. No rate was checked for a precursor of Mo, Ru or Hf, on a native oxide, or for any precursor on a layer.", "Of 30 random early layers that were searched again, twice as hard and from another seed, 28 (nine on conductors) were compared in r²SCAN+rVV10, as the other two had since been given another form. The full layer's count changed in 10 (36%), by one molecule in seven and by two in three, so its density is rough. At the same coverage the mean energy of adding moved by 0.05 eV on average (4% of its mean size), either way. The first molecule's moved by over 0.1 eV in five, and by 0.69 eV (32%) at most.", "Every molecule takes one form, that of the first on the clean face, and counts only if it lies about as close to the face as that. Later reactions, such as further bonds to the face or cross-links, are left out, as are the barriers to adding each molecule. The cell holds a whole number of molecules, so the density comes in steps of 0.56 per nm². A real layer has disorder and gaps that so small a cell can't show.", "Energies are electronic ones, extrapolated to no smearing, with no zero-point, thermal or entropy terms and no spin–orbit coupling. They hold for this slab and coverage, and the slab's size wasn't varied for this case.", "These are calculated steps on ideal slabs, and no forecast of whether or where a film grows, even where the methods agree. A rule that we built on such steps called 22 of 50 published cases of selective deposition rightly (44%), where always saying “no selectivity” gets 25."], "doubts": ["Some of these results are doubtful; see the notes after them."], "coverages": {"about": "An energy of adding is the equation's, for each molecule that was added since the row before, and is negative where that is favourable. Heights are those of each molecule's top atom above the clean face's four highest heavy atoms. The hidden share and the widest opening (a circle's diameter) are of the molecules' van der Waals spheres, seen from straight above. The spacing is the mean distance to the nearest molecule's foot. Charges are Bader's, for each molecule's largest fragment. All but the energies are r²SCAN+rVV10's.", "in_order": [{"molecules": 0, "per_nm2": 0.0, "dipole_e_Å": -0.25, "work_function_eV": 2.81}, {"molecules": 1, "per_nm2": 0.6, "energy_of_adding_eV": {"r²SCAN+rVV10": -1.55, "rev-vdW-DF2": -1.26, "optB88-vdW": -1.51, "RPBE": 0.47}, "bonds_to_the_face": {"C–Ti": {"for_each_molecule": 2.0, "mean_Å": 2.28}}, "heights_Å": [5.3], "spacing_Å": 13.4, "hidden_share": 0.3, "widest_opening_Å": 8.3, "charge_e": -0.61, "dipole_e_Å": 0.06, "work_function_eV": 2.49}, {"molecules": 2, "per_nm2": 1.1, "bonds_to_the_face": {"C–Ti": {"for_each_molecule": 2.0, "mean_Å": 2.28}}, "heights_Å": [5.2, 5.4], "spacing_Å": 6.7, "hidden_share": 0.6, "widest_opening_Å": 4.5, "charge_e": -0.61, "dipole_e_Å": 0.26, "work_function_eV": 2.27}, {"molecules": 3, "per_nm2": 1.7, "is": "the full layer", "bonds_to_the_face": {"C–Ti": {"for_each_molecule": 2.0, "mean_Å": 2.3}}, "heights_Å": [5.2, 5.4, 5.5], "spacing_Å": 6.6, "hidden_share": 0.84, "widest_opening_Å": 2.7, "charge_e": -0.62, "dipole_e_Å": 0.42, "work_function_eV": 2.09}, {"molecules": 4, "per_nm2": 2.2, "is": "one more than the full layer", "bonds_to_the_face": {"C–Ti": {"for_each_molecule": 2.0, "mean_Å": 2.32}}, "heights_Å": [5.6, 5.6, 5.6, 5.6], "spacing_Å": 6.7, "hidden_share": 0.97, "widest_opening_Å": 0.6, "charge_e": -0.62, "dipole_e_Å": 0.66, "work_function_eV": 1.84}]}, "full_layer": {"criterion": "By our own criterion the layer is full once further molecules would each gain over 0.5 eV less than the first, on average. That is the least limit that we use.", "molecules": 3, "per_nm2": 1.7, "count_by_each_method_among_the_listed_coverages": {"r²SCAN+rVV10": 3, "rev-vdW-DF2": 3, "optB88-vdW": 3, "RPBE": 2}}, "values": [{"quantity": "the energy of adding the first molecule", "eV": {"r²SCAN+rVV10": -1.55, "rev-vdW-DF2": -1.26, "optB88-vdW": -1.51, "RPBE": 0.47}, "agreement": "The slab's 3 methods with dispersion agree on the sign, and span 0.29 eV, or 19% of r²SCAN+rVV10's value. RPBE, without dispersion, has the opposite sign to r²SCAN+rVV10."}, {"quantity": "the mean energy of adding a molecule, up to the full layer", "eV": {"r²SCAN+rVV10": -1.57, "rev-vdW-DF2": -1.27, "optB88-vdW": -1.59, "RPBE": 0.87}, "agreement": "The slab's 3 methods with dispersion agree on the sign, and span 0.32 eV, or 20% of r²SCAN+rVV10's value. RPBE, without dispersion, has the opposite sign to r²SCAN+rVV10."}], "notes": ["On a 3×3 mesh of k-points, r²SCAN+rVV10 moves the first molecule's energy by -0.05 eV (3%).", "On a 3×3 mesh of k-points, r²SCAN+rVV10 moves the full layer's mean energy by -0.05 eV (3%).", "optB88-vdW's values are less sure, since the program warned of the cell with 1 molecule, the cell with 2 molecules, the cell with 3 molecules, the cell with 4 molecules and the layer with a hole (density in vacuum).", "rev-vdW-DF2's values are less sure, since the program warned of the cell with 1 molecule, the cell with 2 molecules, the cell with 3 molecules, the cell with 4 molecules and the layer with a hole (density in vacuum).", "RPBE's values are less sure, since the program warned of the cell with 1 molecule, the cell with 2 molecules, the cell with 3 molecules, the cell with 4 molecules and the layer with a hole (density in vacuum)."], "structure": {"about": "The full layer as r²SCAN+rVV10 relaxed it, in Å, without the hydrogens on carbon. The vacuum lies along +z.", "cell_in_the_plane": [[13.36, 0.0], [0.0, 13.36]], "molecules": ["C 5.13 12.98 15.22; C 4.17 11.91 14.71; C 2.79 12.16 15.31; N 4.65 10.62 15.30; C 5.19 9.55 14.66; N 5.51 8.68 15.67; C 6.14 7.37 15.53; C 7.21 7.19 16.59; C 5.11 6.25 15.58; C 5.17 9.20 16.90; C 4.63 10.42 16.67", "C 10.47 13.05 15.35; C 10.49 11.68 14.69; C 9.20 10.96 15.08; N 11.60 10.86 15.26; C 12.16 9.77 14.66; N 13.00 9.26 15.62; C 13.81 8.05 15.50; C 15.29 8.36 15.32; C 13.59 7.13 16.70; C 12.97 10.02 16.77; C 12.08 11.02 16.54", "C 10.32 6.45 15.25; C 10.32 5.05 14.64; C 9.00 4.36 14.99; N 11.37 4.23 15.29; C 12.07 3.20 14.72; N 12.81 2.71 15.77; C 13.85 1.68 15.72; C 15.22 2.35 15.68; C 13.70 0.74 16.91; C 12.55 3.39 16.94; C 11.64 4.33 16.64"], "atoms_of_the_face_that_they_are_bonded_to": "Ti 12.04 9.36 12.40; Ti 4.03 12.00 12.43; Ti 5.34 9.35 12.40; Ti 10.68 11.99 12.43; Ti 12.05 2.71 12.43; Ti 10.66 5.32 12.40"}, "notes_on_the_results": {"doubts": ["The program warned of the cell with 1 molecule (density in vacuum).", "The program warned of the cell with 2 molecules (density in vacuum).", "The program warned of the cell with 3 molecules (density in vacuum).", "The program warned of the cell with 4 molecules (density in vacuum).", "The program warned of the layer with a hole (density in vacuum)."]}, "run_times": ["search for a layer's packing with the learned potential PET-MAD and D3(BJ), 5 runs (186 to 290 atoms): 566 to 2,622 s each on 32 vCPUs (AMD EPYC).", "r²SCAN+rVV10 relaxation, with the learned potential PET-MAD choosing the steps, 3 runs (160 to 212 atoms): 111 to 1,044 s each on 16 vCPUs (AMD EPYC, Intel Xeon).", "r²SCAN+rVV10 single point, with a search for lower electronic states, 7 runs (160 to 264 atoms): 1,051 to 5,104 s each on 16 vCPUs (AMD EPYC, Intel Xeon).", "anneals by molecular dynamics, and relaxations with a learned potential, and not DFT, 4 runs (186 to 264 atoms): 72 to 158 s each on one shared H100.", "r²SCAN+rVV10 start of a relaxation, with the learned potential PET-MAD choosing the steps, 18 runs (186 to 264 atoms): 181 to 2,718 s each on 16 vCPUs (AMD EPYC, Intel Xeon).", "r²SCAN+rVV10 relaxation of a molecule in the DFT code, with the learned potential PET-MAD choosing the steps, 2 runs (2 to 27 atoms): 13 to 125 s each on 8 vCPUs (AMD EPYC, Intel Xeon).", "r²SCAN+rVV10 single point of a molecule in the DFT code, with a search for lower electronic states, 2 runs (2 to 27 atoms): 14 to 37 s each on 8 vCPUs (AMD EPYC).", "search for a layer's weakest molecule with the learned potential PET-MAD and D3(BJ) (238 atoms): 102 s on 16 vCPUs (AMD EPYC).", "rev-vdW-DF2 single point, with a search for lower electronic states, 6 runs (160 to 264 atoms): 319 to 629 s each on 16 vCPUs (AMD EPYC, Intel Xeon).", "optB88-vdW single point, with a search for lower electronic states, 6 runs (160 to 264 atoms): 284 to 824 s each on 16 vCPUs (AMD EPYC, Intel Xeon).", "RPBE single point, with a search for lower electronic states, 6 runs (160 to 264 atoms): 400 to 734 s each on 16 vCPUs (AMD EPYC, Intel Xeon).", "rev-vdW-DF2 single point of a molecule in the DFT code, with a search for lower electronic states, 2 runs (2 to 27 atoms): 14 to 63 s each on 8 vCPUs (AMD EPYC, Intel Xeon).", "optB88-vdW single point of a molecule in the DFT code, with a search for lower electronic states, 2 runs (2 to 27 atoms): 14 to 62 s each on 8 vCPUs (AMD EPYC, Intel Xeon).", "RPBE single point of a molecule in the DFT code, with a search for lower electronic states, 2 runs (2 to 27 atoms): 7 to 38 s each on 8 vCPUs (AMD EPYC, Intel Xeon).", "r²SCAN+rVV10 single point, with a search for lower electronic states, 3 runs (160 to 238 atoms): 810 to 1,040 s each on 32 vCPUs (AMD EPYC)."]}